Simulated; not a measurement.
{"formula": "NaLi2CeSb2", "space_group": "P-3m1", "property": "Bader charges", "method": {"name": "r²SCAN, with Bader's analysis of the density", "program": "our DFT code", "known_error": "In our tests on over 100 crystals, our DFT code's and VASP's mean charges of an element differed by 0.01 e in the median, and by about 0.3 e at most, in perchlorates, where our DFT code's match a calculation with all the electrons."}, "notes": ["A Bader charge is not an oxidation state: in a salt it's usually smaller, and in an alloy it also counts how the atoms share the space.", "Our own script averages the atoms' charges, and gives any maximum of the density on a bond between two like atoms of a non-metal or metalloid to those atoms.", "The values leave out spin–orbit coupling.", "The remaining notes are on the crystal's structure and ground state.", "r²SCAN leaves the 4f electron of trivalent Ce at the Fermi level, which can make an insulator a metal. A partly filled 4f shell has several states in r²SCAN, and a calculation can end in one that is up to 0.1 eV per atom above the lowest.", "In our tests on intermetallic compounds and pnictides of trivalent Ce, HSE06 narrowed the gap in over a third, and widened it in most others. So the gap in r²SCAN can be too wide as well as too narrow.", "With spin–orbit coupling a gap in r²SCAN is usually too narrow, so it needn't be nearer the real one than the gap without.", "r²SCAN can choose the wrong magnetic order, or give one to a crystal that really has none."], "structure": {"cell": {"a": 4.71, "c": 7.582}, "sites": [["Na", "1a", 0, 0, 0], ["Li", "2d", "1/3", "2/3", 0.1568], ["Ce", "1b", 0, 0, 0.5], ["Sb", "2d", "1/3", "2/3", 0.7479]], "relaxed_in": "r²SCAN", "starting_structure": "a calculated one, made by putting other elements into a structure from the Materials Project or the Crystallography Open Database and relaxing it with the learned potential PET-OMat"}, "values": {"mean_charges_e": {"Na": 0.79, "Li": 0.86, "Ce": 1.58, "Sb": -2.04}, "mean_basin_volumes_Å3": {"Na": 9.6, "Li": 4.0, "Ce": 24.2, "Sb": 52.0}}, "ground_state": {"method": "r²SCAN", "program": "our DFT code", "energy_above_hull_meV_per_atom": 0, "magnetic_order": "antiferromagnetic"}, "run_times": {"this_property": ["Our DFT code, r²SCAN single point with Bader charges (12 atoms, 160 k-points, spin-polarised): 55 s on 16 vCPUs (Intel Xeon)."]}}